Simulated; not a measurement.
{"formula": "Rb2Sc2PaS6", "space_group": "C2/m", "property": "relaxed structure and formation energy", "method": {"name": "r²SCAN+rVV10", "program": "dft", "known_error": "On compounds of Pa to Cm in our tests, with or without rVV10, it missed over 50 measured formation enthalpies by 0.07 to 0.08 eV per atom and 147 volumes by 2.2% on average. Its competing phases and elements may have used any of our builds. Put on one zero, their energies agreed within 0.13 meV per atom in nine of ten, but about one magnetic run in fifty ended in another state."}, "notes": ["A learned potential took the relaxation's first steps, and DFT finished it. No distortion of lower symmetry was looked for, except any that an order of spins or orbitals brings, so the crystal may be unstable against one.", "The values with spin–orbit coupling rest on a further run, with no atom moved and the spins started along c. All the others leave it out. With Pa to Cm we haven't tested the coupling's effect on the formation energy against measurement, and it can differ much between functionals and between programs.", "The hull is built from a list of measured and predicted phases of these elements, in the same method. Most of those were relaxed by a learned potential and then loosely by DFT, which in a few left the potential's cell as it was.", "In our tests the cohesive energies of 22 transition metals missed by 0.4 eV per atom on average, and a compound carries its elements' errors in proportion.", "In our tests the cohesive energies of Th to Cm missed by up to 1 eV per atom.", "A label such as S1 counts that element's sites, in the structure's order.", "The formation energy is relative to bcc Rb, hcp Sc (ferromagnetic in r²SCAN+rVV10, unlike the real metal; the moments lower that metal by about 40 meV per Sc atom), tetragonal Pa and orthorhombic S₈.", "Our list of phases has no other structure of this formula, so none was compared.", "Few compounds of Pa have been made, so a missing competing phase is likelier than usual.", "A partly filled 5f shell has several states in r²SCAN, and a calculation can end in one that is up to 0.1 eV per atom above the lowest, with another gap and another ranking of the magnetic orders.", "The moments on protactinium are the spins alone, without the orbital moment, which opposes the spin and is usually as large or larger. The real moments on protactinium, and their order, may be quite different, or they may vanish.", "Protactinium has no stable isotope, so this crystal is radioactive.", "Its two gaps alone don't show whether spin–orbit coupling has inverted the bands.", "With spin–orbit coupling a gap in r²SCAN+rVV10 is usually too narrow, unless the bands are inverted, so it needn't be nearer the real one than the gap without.", "r²SCAN+rVV10 can choose the wrong magnetic order, or give one to a crystal that really has none."], "caution": "Some of these results are doubtful; see the notes after them.", "values": {"formation_energy_eV_per_atom": -1.998, "energy_above_hull_meV_per_atom": 10, "cohesive_energy_eV_per_atom": 5.22, "band_gap_eV": 0.3, "gap_is_direct": false, "least_direct_gap_eV": 0.37, "density_g_per_cm3": 3.78, "volume_Å3_per_atom": 27.33, "magnetic_order": "ferromagnetic", "kind_of_order_is_decided_in_this_method": false, "net_moment_μB_per_formula_unit": 1.0, "formation_energy_with_spin_orbit_eV_per_atom": -1.998, "band_gap_with_spin_orbit_eV": 0.19, "dimensions_of_bonding": 3, "is_polar": false, "nearest_neighbours_Å": {"Sc–S": 2.61, "Pa–S": 2.72, "Rb–S": 3.27}, "neighbours": {"Rb": "6 S (2 at 3.27, 2 at 3.33 and 2 at 3.34 Å)", "Sc": "6 S (4 at 2.61 and 2 at 2.62 Å) [ScS₆ octahedron, angles 85 to 93°]", "Pa": "6 S at 2.72 Å [PaS₆ octahedron, angles 85 to 95°]", "S1": "2 Sc at 2.62 Å, 1 Pa at 2.72 Å and 2 Rb at 3.34 Å", "S2": "2 Sc at 2.61 Å, 1 Pa at 2.72 Å and 2 Rb at 3.27 and 3.33 Å"}, "shortest_distances_of_other_pairs_Å": {"Rb–Rb": 3.85, "Sc–Pa": 3.86, "Sc–Sc": 3.86}, "lowest_mixture_of_other_formulas": [{"formula": "Rb2Pa2S5", "space_group": "Cmce", "share_of_atoms": 0.409, "formation_energy_eV_per_atom": -1.844, "structure_is_from": "Alexandria"}, {"formula": "RbSc3S5", "space_group": "Pnma", "share_of_atoms": 0.409, "formation_energy_eV_per_atom": -2.165, "structure_is_by_analogy": true}, {"formula": "RbScS2", "space_group": "R-3m", "share_of_atoms": 0.182, "formation_energy_eV_per_atom": -2.024}], "energy_above_that_mixture_meV_per_atom": 10}, "structure": {"cell": {"a": 6.672, "b": 11.631, "c": 8.059, "beta": 105.94}, "sites": [["Rb", "4g", 0, 0.1656, 0], ["Sc", "4h", 0, 0.3334, 0.5], ["Pa", "2c", 0, 0, 0.5], ["S", "4i", 0.2853, 0, 0.315], ["S", "8j", 0.2329, 0.1729, 0.6841]], "relaxed_in": "r²SCAN+rVV10", "before_relaxation": {"source": "a calculated one from the Alexandria database", "space_group": "C2/m", "cell": {"a": 6.686, "b": 11.636, "c": 8.183, "beta": 105.99}, "sites": [["Rb", "4g", 0, 0.1666, 0], ["Sc", "4h", 0, 0.3332, 0.5], ["Pa", "2c", 0, 0, 0.5], ["S", "4i", 0.28, 0, 0.3175], ["S", "8j", 0.231, 0.1706, 0.6823]]}}, "notes_on_the_results": {"notes": ["Through its 6 S, Sc shares edges with 3 Sc and 3 Pa. Through its 6 S, Pa shares edges with 6 Sc. That count leaves out Rb.", "The relaxed crystal is itself among the listed phases, one from Alexandria.", "The magnetic order is undecided, since the lowest states are too close to rank with confidence.", "The band gap is indirect, from Γ to the zone-boundary point k = (0.5, 0.5, −0.5). Both edges of the gap belong to the majority spin. The least direct gap within one spin lies at the zone-boundary point k = (0.5, 0.5, −0.5). r²SCAN puts the filled 5f levels of protactinium too high and the empty ones too low, so the real gap may be much wider than r²SCAN's. Here k is in the reciprocal axes of the conventional cell."]}, "run_times": {"relaxation_and_ground_state": ["The learned potential PET-MAD, first guess at the structure, which DFT may not use (11 atoms): 16 s on 4 vCPUs (AMD EPYC).", "r²SCAN+rVV10 single point, 2 runs (11 atoms): 11 s (30 k-points, spin-polarised) and 11 s (80 k-points, light settings) on 4 vCPUs (AMD EPYC).", "r²SCAN+rVV10 single point, 15 runs (spin-polarised): from 8 s (11 atoms, 80 k-points, light settings) to 34 s (44 atoms, 24 k-points, light settings) on 16 vCPUs (AMD EPYC), summing to 3.8 min.", "r²SCAN+rVV10 relaxation (11 atoms, 80 k-points, spin-polarised, 4 steps): 16 s on 16 vCPUs (AMD EPYC).", "r²SCAN+rVV10 single point with band energies, 3 runs (11 atoms, spin-polarised): from 9 s (45 k-points, bands at 12 k-points) to 24 s (160 k-points, bands at 114 k-points) on 16 vCPUs (AMD EPYC), summing to 51 s.", "r²SCAN+rVV10+SOC single point with band energies, 2 runs (11 atoms, 45 k-points): 18 s (bands at 12 k-points) and 25 s (with a search for the band edges over many further k-points) on 16 vCPUs (AMD EPYC).", "Together these used 92 vCPU-minutes."]}}